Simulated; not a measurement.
{"series": "Grain boundaries in V (bcc): the misorientation of the (113) twin, on other planes through [1-10]", "what_changes": "the plane's inclination to (113)", "about": "These values are gathered from the members' own records, and the series may have further members that aren't given here. A pair of members is compared in the methods that have both. The methods disagree on it if two put it in opposite orders, each by more than any stated margin, and it's otherwise too close to tell if one is within that margin. Signs are counted likewise. A percentage is null where the mean size is within the margin. Agreement between methods doesn't show that they're right.", "quantities": [{"quantity": "the boundary's energy, in J/m²"}, {"quantity": "the work of separation, in J/m²"}, {"quantity": "the excess volume, in Å³/Å²", "methods_and_checks": ["DFT at 0 K in the DFT code, on the lowest form that a search with potentials found, but for any that was set aside. The parted faces keep the boundary's repeat, with no larger reconstruction, and may keep part of the boundary. This sort missed its lab check, of clean boundaries in metals. The median of three of our higher-energy boundaries stood for a polycrystal. The energies were measured hot, and ours are at 0 K. Works of separation are unchecked."]}]}